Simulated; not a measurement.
{"formula": "SrPuO2I", "space_group": "P2_1/m", "property": "relaxed structure and formation energy", "method": {"name": "r²SCAN+rVV10", "program": "dft", "known_error": "On compounds of Pa to Cm in our tests, with or without rVV10, it missed over 50 measured formation enthalpies by 0.07 to 0.08 eV per atom and 147 volumes by 2.2% on average."}, "notes": ["A learned potential took the relaxation's first steps, and DFT finished it. No distortion of lower symmetry was looked for, except any that an order of spins or orbitals brings, so the crystal may be unstable against one.", "The values with spin–orbit coupling rest on a further run, with no atom moved and the spins started along c. All the others leave it out. With Pa to Cm we haven't tested the coupling's effect on the formation energy against measurement, and it can differ much between functionals and between programs.", "The hull is built from a list of measured and predicted phases of these elements, in the same method. Most of those were relaxed by a learned potential and then loosely by DFT, which in a few left the potential's cell as it was.", "In our tests the cohesive energies of Th to Cm missed by up to 1 eV per atom.", "The density takes Pu's mass number as 244.", "A label such as O1 counts that element's sites, in the structure's order.", "Our list of phases has no other structure of this formula, so none was compared.", "A partly filled 5f shell has several states in r²SCAN, and a calculation can end in one that is up to 0.1 eV per atom above the lowest, with another gap and another ranking of the magnetic orders.", "The moments on plutonium are the spins alone, without the orbital moment, which opposes the spin and is usually as large or larger. The real moments on plutonium, and their order, may be quite different, or they may vanish. With five 5f electrons plutonium's real moment is about 1 μB at most, and with six it is zero, so a larger spin here doesn't mean a larger real moment.", "Plutonium has no stable isotope, so this crystal is radioactive.", "Its gap is called direct or indirect in the zone of the magnetic cell, which is twice as large as the crystal's primitive cell and folds its bands. r²SCAN puts the filled 5f levels of plutonium too high and the empty ones too low, so the real gap may be much wider than r²SCAN's, as it was by 1.5 to 2 eV in our tests of three dioxides.", "With spin–orbit coupling a gap in r²SCAN+rVV10 is usually too narrow, so it needn't be nearer the real one than the gap without.", "r²SCAN+rVV10 can choose the wrong magnetic order, or give one to a crystal that really has none."], "structure": {"cell": {"a": 7.281, "b": 4.3, "c": 8.069, "beta": 106.39}, "sites": [["Sr", "2e", 0.1582, 0.25, 0.418], ["Pu", "2e", 0.1513, 0.25, 0.9118], ["O", "2e", 0.9666, 0.25, 0.0998], ["O", "2e", 0.9933, 0.25, 0.6434], ["I", "2e", 0.5438, 0.25, 0.2543]], "relaxed_in": "r²SCAN+rVV10", "before_relaxation": {"source": "a calculated one from the Alexandria database", "space_group": "P2_1/m", "cell": {"a": 7.424, "b": 4.31, "c": 8.182, "beta": 106.73}, "sites": [["Sr", "2e", 0.1618, 0.25, 0.4238], ["Pu", "2e", 0.1397, 0.25, 0.9121], ["O", "2e", 0.9656, 0.25, 0.0982], ["O", "2e", 0.9932, 0.25, 0.6437], ["I", "2e", 0.5388, 0.25, 0.2505]]}}, "values": {"formation_energy_eV_per_atom": -2.904, "energy_above_hull_meV_per_atom": 30, "cohesive_energy_eV_per_atom": 5.46, "band_gap_eV": 0.99, "gap_is_direct": false, "least_direct_gap_eV": 1.01, "density_g_per_cm3": 6.72, "volume_Å3_per_atom": 24.23, "magnetic_order": "antiferromagnetic", "kind_of_order_is_decided_in_this_method": true, "net_moment_μB_per_formula_unit": 0.0, "formation_energy_with_spin_orbit_eV_per_atom": -2.883, "band_gap_with_spin_orbit_eV": 0.76, "dimensions_of_bonding": 3, "is_polar": false, "nearest_neighbours_Å": {"Pu–O": 2.15, "Sr–O": 2.4, "Pu–I": 3.37}, "neighbours": {"Sr": "4 O (2 at 2.40, 1 at 2.45 and 1 at 2.55 Å) and 3 I (1 at 3.42 and 2 at 3.62 Å) [1 more I at 4.29 Å]", "Pu": "4 O (1 at 2.15, 1 at 2.29 and 2 at 2.31 Å) and 3 I (1 at 3.37 and 2 at 3.61 Å)", "O1": "3 Pu (1 at 2.29 and 2 at 2.31 Å) and 1 Sr at 2.55 Å", "O2": "1 Pu at 2.15 Å and 3 Sr (2 at 2.40 and 1 at 2.45 Å)", "I": "3 Pu (1 at 3.37 and 2 at 3.61 Å) and 3 Sr (1 at 3.42 and 2 at 3.62 Å)"}, "shortest_distances_of_other_pairs_Å": {"Pu–Pu": 3.64, "Sr–Pu": 3.66, "Sr–Sr": 3.66}, "lowest_mixture_of_other_formulas": [{"formula": "Pu2O3", "space_group": "Ia-3", "share_of_atoms": 0.5, "formation_energy_eV_per_atom": -3.442, "structure_is_from": "the Materials Project"}, {"formula": "Sr2OI2", "space_group": "Ibam", "share_of_atoms": 0.5, "formation_energy_eV_per_atom": -2.426, "structure_is_from": "the Materials Project"}], "energy_above_that_mixture_meV_per_atom": 30}, "notes_on_the_results": {"notes": ["Through its 4 O and 3 I, Sr shares a face with 1 Pu, edges with 6 Sr and 3 Pu, and corners with 6 Pu. Through its 4 O and 3 I, Pu shares a face with 1 Sr, edges with 3 Sr and 6 Pu, and corners with 6 Sr.", "The formation energy is relative to fcc Sr (ferromagnetic in r²SCAN+rVV10, unlike the real metal; the moments lower that metal by about 8 meV per Sr atom), distorted δ-Pu (not its usual form, antiferromagnetic in r²SCAN+rVV10, unlike the real metal), O₂ molecules and solid I₂.", "Spin–orbit coupling changes the gap by at most a third, and on average narrows the direct gaps by under a third of the least one, so the bands are taken not to be inverted by it."]}, "run_times": {"relaxation_and_ground_state": ["The learned potential PET-OMat, first guess at the structure, which DFT may not use (10 atoms): 17 s on 4 vCPUs (Intel Xeon).", "r²SCAN+rVV10 single point (10 atoms, 36 k-points, spin-polarised): 2.2 min on 4 vCPUs (Intel Xeon).", "r²SCAN+rVV10 single point, 17 runs (spin-polarised): from 31 s (10 atoms, 80 k-points, light settings) to 2.7 min (20 atoms, 80 k-points) on 16 vCPUs (Intel Xeon), summing to 18 min.", "r²SCAN+rVV10 relaxation (10 atoms, 80 k-points, spin-polarised, 8 steps): 5.9 min on 16 vCPUs (Intel Xeon).", "r²SCAN+rVV10 single point with band energies, 3 runs (20 atoms, spin-polarised): from 1.9 min (30 k-points, bands at 19 k-points) to 3.9 min (80 k-points, bands at 114 k-points) on 16 vCPUs (Intel Xeon), summing to 8.8 min.", "r²SCAN+rVV10+SOC single point with band energies, 2 runs (20 atoms, 30 k-points): 8.2 min (bands at 19 k-points) and 72 min (with a search for the band edges over many further k-points) on 16 vCPUs (Intel Xeon).", "Together these used 30 vCPU-hours."]}}